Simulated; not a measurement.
{"formula": "Cs2ZnBr4", "space_group": "Pnma", "property": "orbital make-up of the electronic states", "method": {"name": "r²SCAN+rVV10, with Löwdin's projections of the states", "program": "our DFT code", "known_error": "In our tests on 61 crystals, our DFT code and VASP agreed within 0.05 eV on a centre and 1 point on a share nine times in ten, but another choice of orbitals often changes a share by 10 to 60% of itself, and typically moves a centre by 0.1 eV, or by 0.3 for an early metal's d and 0.7 for a metal's p."}, "notes": ["Our DFT code projects the states on free atoms' orbitals, made orthogonal by Löwdin's method, and our own script averages over energy, so counts and shares are approximate.", "A shell's centre is the mean energy of the middle 80% of its filled states, over all its element's atoms, and its marks are the means around their 10% and 90% points. Its count includes its share of the bonds, so a formally empty shell has one too.", "In our tests against measurement (in arXiv:1505.05245 and arXiv:2007.11150), r²SCAN put the d states of Zn and Cd 1.6 to 3.2 eV too high.", "Energies are from the valence-band top, and states are counted down to −17 eV. A shell may have gaps between its marks, so its centre is a mean and needn't be a level. Weight in a distant band can pull a mark far out, and the centre too.", "The shares of the highest filled and the lowest empty state are means over any states that are degenerate with them. Those within 0.3 eV can differ, since a flatter band nearby can outweigh that state.", "The empty d shell of Cs isn't projected on, so the other atoms' shares take in part of that weight.", "These states are calculated without spin–orbit coupling, which would split Br 4p and Cs 5p.", "The remaining notes are on the crystal's structure and ground state.", "The gap of a halide in r²SCAN+rVV10 is typically 25 to 35% too narrow, by our tests."], "caution": "Some of these results are doubtful; see the notes after them.", "structure": {"cell": {"a": 10.167, "b": 7.628, "c": 13.268}, "sites": [["Cs", "4c", 0.0264, 0.25, 0.1657], ["Cs", "4c", 0.3623, 0.25, 0.8971], ["Zn", "4c", 0.2609, 0.25, 0.5789], ["Br", "4c", 0.1889, 0.25, 0.4065], ["Br", "4c", 0.4953, 0.25, 0.6062], ["Br", "8d", 0.1681, -0.0067, 0.6543]], "relaxed_in": "r²SCAN+rVV10", "starting_structure": "a measured one from the Crystallography Open Database"}, "values": {"filled_shells": {"Cs 5p": {"electrons_per_atom": 6.0, "centre_eV": -6.61, "lower_mark_eV": -6.8, "upper_mark_eV": -6.4}, "Zn 3d": {"electrons_per_atom": 10.0, "centre_eV": -5.26, "lower_mark_eV": -5.3, "upper_mark_eV": -4.7}, "Br 4p": {"electrons_per_atom": 5.7, "centre_eV": -1.06, "lower_mark_eV": -2.8, "upper_mark_eV": -0.3}}, "shares_within_0.3_eV_of_the_valence_band_top_percent": {"Br 4p": 96, "Zn 3d": 3, "the rest": 1}, "shares_within_0.3_eV_of_the_conduction_band_bottom_percent": {"Br 4p": 12, "the rest": 88}, "shares_of_the_highest_filled_state_percent": {"Br 4p": 95, "Zn 3d": 3, "the rest": 1}, "shares_of_the_lowest_empty_state_percent": {"Br 4p": 9, "the rest": 91}}, "ground_state": {"method": "r²SCAN+rVV10", "program": "our DFT code", "energy_above_hull_meV_per_atom": 0, "magnetic_order": "none"}, "notes_on_the_results": {"notes": ["The highest energy at which Cs 5p holds most of the states is −6.38 eV, and the next band begins 1.00 eV above that.", "The rest of the states lies in shells that aren't named, such as most elements' outer s, or in no orbital, as between the atoms. At the conduction-band bottom it is so large that the named shells are a poor description. Most metals' empty p shells aren't projected on, so their neighbours' counts and shares take in part of that weight."]}, "run_times": {"this_property": ["Our DFT code, r²SCAN+rVV10 single point with density of states (28 atoms, 36 k-points, 240-point k-mesh for the density of states): 1.7 min on 16 vCPUs (AMD EPYC)."]}}